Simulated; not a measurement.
{"formula": "MgZn3Se4", "space_group": "P-43m", "property": "a dopant's or impurity's charge states, levels and formation energy", "of": {"defect": "La on Mg's site"}, "series": ["Guests on Mg's site in MgZn3Se4 (P-43m)", "La on Mg's site in different crystals"], "results": {"r²SCAN": {"method": {"name": "r²SCAN supercell at one k-point, searched from several starting structures in PBEsol, corrected for its size, and set against HSE06's band edges, with the energies of the states that are stable or nearly so from a larger supercell of 96 atoms", "program": "VASP 6.6.1 for the supercells and the alignment of the band edges, and our DFT code for the host's permittivities, gap in HSE06 and competing phases, with our own scripts for the search, the relaxations and the size correction", "known_error": "As it's run here, 16 levels of single donors were 0.12 eV from measured ones on average, or 39% of their mean depth. It gave no value for 4 more, which may be the harder ones. The tests of the method as it's run here weren't blind: the calculation, and our rules for which values count, were refined after results on those cases had been seen, though nothing was fitted to them. With earlier builds and no larger supercell, a blind test missed our pass mark on 20 donors, whose depths were 0.15 eV from measured ones on average (75% of the mean depth). Formation energies were checked only for 8 interstitial 3d metals in Si, and were 0.43 eV (16%) from measured ones on average, and mostly too low.", "formation_energies": "They are VASP's, all lowered by 0.01 eV, which is our DFT code's difference from it on single points at a charge of +1, each with its own elements. That is because VASP's PAW files here are lighter."}, "values": {"host_band_gap_in_HSE06_eV": 2.64, "stable_charges": [1, 0], "transition_levels": [{"charges": "+1/0", "rests_on": "a hydrogen-like model with r²SCAN's band mass", "above_valence_band_eV": 2.61, "below_conduction_band_eV": 0.03, "kind": "shallow donor"}], "formation_energy_with_fermi_level_at_valence_band_top_eV": {"+1": 0.07, "0": 2.69, "-1": 5.89}, "formation_energy_with_fermi_level_in_mid_gap_eV": 1.39, "growth_for_these_energies": {"favours_the_defect": "most", "chemical_potentials_from_elements_at_0_K_eV": {"La": -3.31, "Mg": -1.26}, "in_equilibrium_with": ["the phases into which the crystal would decompose, in its place", "solid LaZn₁₃ from the Materials Project", "solid ZnSe from the Materials Project", "solid MgSe from the Materials Project", "solid La₂Se₃ (structure by analogy)"]}}, "bader_charges": {"method": "Bader's partition of r²SCAN's density in our DFT code, on VASP's structures and spins, in units of e. They are usually much smaller than formal charges.", "by_the_cell's_charge": {"+1": {"guest": 1.84, "atom_that_it_replaces": 1.64, "nearest_neighbours": [{"element": "Se", "count": 4, "mean_charge": -0.96, "in_the_perfect_crystal": -1.04}]}}}, "second_code": {"method": "Our DFT code repeated the stable states in r²SCAN as single points on VASP's structures and spins, with its own PAW files and its own energies of the elements. It then searched each for a lower electronic state, with the spin free and the atoms held. The structures, the band edges, any change in a larger supercell and any hydrogen-like estimate are taken from the first calculation, so those aren't checked.", "formation_energy_from_the_elements_in_mid_gap": {"VASP_eV": -0.66, "dft_eV": -0.66, "difference_as_percent": -0.6}, "search_by_charge": {"+1": "It found no state more than 0.05 eV lower."}}}, "HSE06": {"method": {"name": "HSE06 supercell at one k-point, with the atoms relaxed from where r²SCAN left them after a search in PBEsol, and corrected for its size, with r²SCAN's changes of energy in a larger supercell of 96 atoms", "program": "Our DFT code, after the semilocal runs in VASP 6.6.1, with our own scripts for the search, the relaxations and the size correction", "known_error": "As it's run here, 19 levels of single donors were 0.10 eV from measured ones on average, or 32% of their mean depth. It gave no value for 1 more, which may be the harder ones. The tests of the method as it's run here weren't blind: the calculation, and our rules for which values count, were refined after results on those cases had been seen, though nothing was fitted to them. With an earlier build of VASP, no larger supercell and the atoms held, a blind test missed our pass mark on 20 donors, whose depths were 0.13 eV from measured ones on average (59% of the mean depth)."}, "values": {"host_band_gap_eV": 2.64, "stable_charges": [1, 0], "transition_levels": [{"charges": "+1/0", "rests_on": "a hydrogen-like model with r²SCAN's band mass", "above_valence_band_eV": 2.61, "below_conduction_band_eV": 0.03, "kind": "shallow donor"}]}}, "DD-RSH-CAM": {"method": {"name": "DD-RSH-CAM supercell at one k-point, with the atoms relaxed from where r²SCAN left them after a search in PBEsol, and corrected for its size, with r²SCAN's changes of energy in a larger supercell of 96 atoms", "program": "Our DFT code, after the semilocal runs in VASP 6.6.1, with our own scripts for the search, the relaxations and the size correction", "known_error": "As it's run here, 20 levels of single donors were 0.15 eV from measured ones on average, or 50% of their mean depth, and mostly too deep. The tests of the method as it's run here weren't blind: the calculation, and our rules for which values count, were refined after results on those cases had been seen, though nothing was fitted to them. With an earlier build of VASP, no larger supercell and the atoms held, a blind test missed our pass mark on 17 donors, whose depths were 0.19 eV from measured ones on average (79% of the mean depth)."}, "values": {"host_band_gap_eV": 3.37, "stable_charges": [1, 0], "transition_levels": [{"charges": "+1/0", "rests_on": "a hydrogen-like model with r²SCAN's band mass", "above_valence_band_eV": 3.34, "below_conduction_band_eV": 0.03, "kind": "shallow donor"}]}}}, "agreement": "The functionals r²SCAN, HSE06 and DD-RSH-CAM agree that this defect can turn positive (a donor level), and that it is stable at a charge of +1 and 0. A level counts here however deep it is, and needn't dope the crystal. The one level that can be compared is (+1/0): r²SCAN, HSE06 and DD-RSH-CAM make it shallow by the same hydrogen-like model, and differ by under 1% of the gap. These results aren't independent: the hybrids start from r²SCAN's structures and spins, or from each other's, and try no other charge, and r²SCAN takes HSE06's band edges.", "formation_energy_from_the_elements_in_mid_gap": {"about": "The guest comes from its element at 0 K, and any atom that it replaces returns to its own, so no compound limits their chemical potentials. The Fermi level is in the middle of HSE06's gap, and each method has its own lowest charge there. The elements have r²SCAN's structures and magnetic orders in each method, but for weak moments and moves worth under 0.05 eV, and any change that r²SCAN found in a larger supercell is added in each. Unless it's noted otherwise, the r²SCAN and rev-vdW-DF2 values are VASP's, shifted by our DFT code's difference from it on single points in r²SCAN. The HSE06 value comes from the same code and supercells as its levels, with no dispersion forces. The rev-vdW-DF2 value comes from single points in VASP on r²SCAN's structures and spins, at each charge within 0.5 eV of the lowest in r²SCAN. HSE06's and rev-vdW-DF2's formation energies haven't been checked against measurements. HSE06's value rests on elemental La, and a hybrid is poorly suited to a metal with partly filled d bands.", "r²SCAN": {"program": "VASP, shifted towards our DFT code", "charge": 1, "energy_eV": -0.66}, "HSE06": {"program": "our DFT code", "charge": 1, "energy_eV": -0.7, "by_charge_with_fermi_level_at_valence_band_top_eV": {"+1": -2.02}}, "rev-vdW-DF2": {"program": "VASP, shifted towards our DFT code", "charge": 1, "energy_eV": -0.34}, "agreement": {"on_the_sign": "they agree", "spread_eV": 0.36, "spread_as_percent_of_the_mean_size": 64}}, "explaining_quantities": {"about": "These are for the first supercell, and the charges that came out stable, except those whose energy is only an estimate. Each functional relaxes from the last one's structure, and stops once it's predicted to gain under 8 meV more (16 in r²SCAN, after its first step), so distances may be a few hundredths of an Å off its own minimum, or still the last one's. One k-point can split bonds that should be equal, by as much as 6% for a soft centre in a narrow gap, and so a splitting of that size doesn't show a real distortion. A guest's move off its site may be false too. Orbitals are Kohn–Sham ones at the supercell's one k-point, which misses the band edges, and count from that functional's own valence-band top with no correction for the cell's charge, so they aren't transition levels. The nearest atoms needn't all be bonded.", "host_band_edges_on_r²SCAN's_structure_with_the_mean_potentials_aligned": {"r²SCAN": {"valence_band_top_eV": 0.0, "conduction_band_bottom_eV": 2.12}, "HSE06": {"valence_band_top_eV": -0.35, "conduction_band_bottom_eV": 2.29}}, "host_static_permittivity_in_r²SCAN_principal_values": [8.8, 8.8, 8.8], "r²SCAN": {"moments_and_shares": "within VASP's atomic spheres", "nearest_atoms_of_the_replaced_atom_Å": {"Se": [2.54, 2.54, 2.54, 2.54]}, "by_charge": {"+1": {"nearest_atoms_Å": {"Se": [2.83, 2.83, 2.83, 2.84]}, "guest_off_its_site_Å": 0.04, "largest_move_of_a_host_atom_Å": 0.31, "the_cell's_moment_μB": 0, "highest_filled_orbital": {"eV": -0.43, "percent_on_the_guest": 2}, "lowest_empty_orbital": {"eV": 2.98, "percent_on_the_guest": 78}}}}, "HSE06": {"moments_and_shares": "Hirshfeld's and Voronoi's, in our DFT code", "nearest_atoms_of_the_replaced_atom_Å": {"Se": [2.54, 2.54, 2.54, 2.54]}, "by_charge": {"+1": {"nearest_atoms_Å": {"Se": [2.81, 2.82, 2.82, 2.82]}, "guest_off_its_site_Å": 0.03, "largest_move_of_a_host_atom_Å": 0.3, "the_cell's_moment_μB": 0, "highest_filled_orbital": {"eV": -0.46, "percent_on_the_guest": 2}, "lowest_empty_orbital": {"eV": 3.81, "percent_on_the_guest": 48}}}}, "DD-RSH-CAM": {"moments_and_shares": "Hirshfeld's and Voronoi's, in our DFT code", "nearest_atoms_of_the_replaced_atom_Å": {"Se": [2.53, 2.53, 2.53, 2.53]}, "by_charge": {"+1": {"nearest_atoms_Å": {"Se": [2.83, 2.84, 2.84, 2.84]}, "guest_off_its_site_Å": 0.04, "largest_move_of_a_host_atom_Å": 0.34, "the_cell's_moment_μB": 0, "highest_filled_orbital": {"eV": -0.45, "percent_on_the_guest": 2}, "lowest_empty_orbital": {"eV": 4.34, "percent_on_the_guest": 51}}}}}, "structure": {"host": {"relaxed_in": "r²SCAN", "relaxed_by": "our DFT code", "cell": {"a": 5.738}, "sites": [["Mg", "1a", 0, 0, 0], ["Zn", "3c", 0, 0.5, 0.5], ["Se", "4e", 0.2562, 0.2562, 0.2562]], "starting_structure": "an ordered model of a disordered alloy, made by putting other elements into a structure from the Materials Project or the Crystallography Open Database and relaxing it with the learned potential PET-OMat"}, "defect_in_r²SCAN": {"supercell_vectors_Å": [[-5.738, -5.738, 5.738], [-5.738, 5.738, 5.738], [-5.738, 0.0, -11.475]], "the_16_nearest_atoms_from_the_guest_by_charge_Å": {"+1": [["Se", 1.67, 1.62, 1.61], ["Se", -1.6, -1.68, 1.62], ["Se", -1.6, 1.63, -1.67], ["Se", 1.63, -1.64, -1.64], ["Zn", -2.9, 0.0, 2.9], ["Zn", 0.03, 2.94, 2.92], ["Zn", -2.91, 2.95, -0.02], ["Zn", -2.91, -2.95, -0.06], ["Zn", -2.91, -0.03, -2.98], ["Zn", 2.97, -0.03, 2.92], ["Zn", 2.95, 0.0, -2.94], ["Zn", 0.07, -2.97, 2.93], ["Zn", 2.97, -2.94, 0.0], ["Zn", 0.04, 2.94, -2.97], ["Zn", 2.98, 2.94, -0.03], ["Zn", 0.01, -2.96, -2.97]]}}}, "notes": {"on all the methods": ["Charges from +1 to −3 were calculated, in a supercell of 48 atoms whose images lie 9.9 Å apart. There, at one mean-value k-point, away from Γ, VASP relaxed 32 defect structures with PBEsol, and then, with r²SCAN, the best at each charge that the defect held. A relaxation stops, often at its first step in the second functional, once it is predicted to gain under 4 meV more in the first or 8 meV in the second (16 after its first step), and that gain is counted. One that runs out of steps may have up to 50 meV left. The size correction (after Kumagai and Oba) uses a static permittivity of 8.8. Of the structures in PBEsol, 4 began from random distortions, at a charge of +1. Where PBEsol left other forms near the best there, the lowest few were relaxed in r²SCAN too. Last, eight in PBEsol began from the best structure of a nearby charge. That stage found no clearly lower state that is counted.", "Only the nearest neighbours are listed, so longer bonds may be left out.", "Every value leaves out spin–orbit coupling, which in r²SCAN narrows the host's gap by 0.12 eV (6%).", "The host was relaxed with its symmetry kept. On a coarser k-mesh that both codes took, VASP's gap with the supercell's PAW files differs from our DFT code's in HSE06 by −0.017 eV (−0.7%), and in DD-RSH-CAM by −0.040 eV (−1.2%).", "DD-RSH-CAM's share of exact exchange comes from the electronic permittivity in r²SCAN, and wasn't made self-consistent. Fitted to the screening in the random-phase approximation on r²SCAN's bands, its inverse range is 1.21 Å⁻¹.", "The search can still miss a lower structure. In 91 settled defects of a random sample, twelve further random starting structures at each charge that they held lowered the least energy at some Fermi level by over 0.1 eV in 11, in r²SCAN's first supercell. The median of those falls was 0.4 eV (17% of the gap), and the largest 1.9 eV. Counting unstable charges too, 27 of 424 states fell by over 0.1 eV. This record's values include no such further random structures.", "To scale any error here, 0.1 eV is 3.8% of this crystal's gap in HSE06. The tests and other runs of ours that the methods' notes cite mostly used earlier builds of the programs."], "on r²SCAN": ["Aligned by the mean electrostatic potential, HSE06's valence-band top lies 0.35 eV below r²SCAN's, and its conduction-band bottom 0.17 eV above r²SCAN's, whose gap is 2.12 eV with the supercell's settings. Unless it is said below, a deep level stays put while those edges move, so its depth changes by that edge's shift.", "With r²SCAN, VASP also relaxed the states that are stable or nearly so in a larger supercell, of 96 atoms whose images lie 14.1 Å apart, and corrected them likewise. That changed their energies by −0.03 eV at +1. The results include those changes, while the structures are the first cell's. Any other charge takes the change of the nearest one that was repeated. Counting from the valence-band top, the first cell alone gave (+1/0) shallow, about 0.028 eV from the conduction-band bottom by a hydrogen-like model.", "The level (+1/0) is shallow: no deeper state of its electron was found by a search that began in PBEsol, and a hydrogen-like model with a calculated band mass of 0.16 free-electron masses binds it by roughly 0.028 eV. No negative state was found to be stable in the gap (though the crossing (+1/−1) lies only 0.27 eV inside the conduction band).", "At a charge of +1, it has 4 Se at 2.83 Å, where Mg had 4 Se at 2.55 Å.", "At a charge of −1 it or the atoms near it can rearrange, but the best such structure that was found misses being stable by 0.57 eV where it comes nearest: it has 4 Se at 2.83 to 2.92 Å and 2 Zn at 3.04 to 3.36 Å, where Mg had 4 Se at 2.55 Å, and one Zn atom has moved 1.3 Å towards the defect's site.", "These energies put the crystal 14 meV per atom above its competing phases of other formulas, which is within the functional's error, so it is taken as level with them, which narrows the chemical potentials' range or fixes them.", "At a charge of −3 at least one starting structure didn't settle, or moved atoms too far out for this cell, and is left out. Where La has a partly filled d or f shell, its levels are less sure, since r²SCAN misplaces such a shell.", "With the Fermi level at the valence-band top, the formation energy is 9.47 eV at a charge of −2 and 12.58 eV at −3. By these runs those charges are never stable, and in a larger cell the defect may not keep them.", "HSE06 often makes so wide a gap too narrow, by a few tenths of an eV or, in the widest, by over 2 eV, so levels may lie further from one edge or both than is given, and one just inside the true gap may be missed. The edges' error also passes into the formation energies of charged states, and of those with a shallow or localised carrier.", "The chemical potentials rest on energies at 0 K in r²SCAN, by our DFT code, of the elements, the host and any competing phases, each relaxed within its symmetry and searched for lower magnetic states in small cells. Those phases were picked from lists of known and predicted crystals by earlier calculations and learned potentials' estimates, so one may have been missed. Unmeasured cells that seem to be only the host with a little of the guest weren't counted.", "The potentials depend on a compound of which our lists have no measured structure. If it isn't really so stable, the defect would usually cost less."], "on HSE06": ["Our DFT code then relaxed the perfect cell and five of the defect's structures in HSE06, on the same lattice. The perfect cell's atoms hardly moved. The valence-band top and the gap of 2.64 eV are HSE06's by our DFT code for the crystal's own cell, whose atoms were relaxed likewise, but on a k-mesh and with its symmetry kept. That hardly changed the gap.", "At each structure's end our DFT code searched for a lower electronic state, with the net spin free. The atoms were held in that search, so it can miss a state that is lower only once they have moved. For the states that count it found none more than 0.03 eV lower.", "With r²SCAN, VASP also relaxed the states that are stable or nearly so in a larger supercell, of 96 atoms whose images lie 14.1 Å apart, and corrected them likewise. That changed their energies by −0.03 eV at +1. HSE06 wasn't run in that cell, and its energies at those charges are given the same changes. Any other charge takes the change of the nearest one that was repeated.", "As the Fermi level rises through the gap, the defect's charge goes from +1 to 0. (+1/0) is shallow: no deeper state of its electron was found, and a hydrogen-like model with a calculated band mass of 0.16 free-electron masses binds it by roughly 0.028 eV. No negative state was found to be stable in the gap (though the crossing (+1/−1) lies only 0.37 eV inside the conduction band).", "Counting from the valence-band top, the study from r²SCAN's energies, in the same gap, has (+1/0) shallow, about 0.028 eV from the conduction-band bottom by a hydrogen-like model.", "At a charge of +1, it has 4 Se at 2.82 Å, where Mg had 4 Se at 2.55 Å.", "At a charge of −1 it can rearrange, but the best such structure that was found misses being stable by 0.77 eV where it comes nearest: it has 4 Se at 2.82 to 2.92 Å and 2 Zn at 3.08 to 3.30 Å, where Mg had 4 Se at 2.55 Å, and one Zn atom has moved 1.2 Å towards the defect's site.", "The defect's own relaxation in HSE06 gained 0.00 eV at +1, 0.01 eV at 0, 0.02 eV at −1, 0.01 eV at −2 and 0.02 eV at −3.", "At a charge of −3 at least one starting structure didn't settle, or moved atoms too far out for this cell, and is left out. Where La has a partly filled d or f shell, its levels are less sure, since its starting structures and spins come from semilocal functionals, and a hybrid too can misplace such a shell.", "A shallow level's depth isn't the hybrid's own, since the model takes the mass and permittivity that the study in r²SCAN used. HSE06 often makes so wide a gap too narrow, by a few tenths of an eV or, in the widest, by over 2 eV, so levels may lie further from one edge or both than is given, and one just inside the true gap may be missed."], "on DD-RSH-CAM": ["Our DFT code then relaxed the perfect cell and five of the defect's structures in DD-RSH-CAM, on the same lattice. The perfect cell's atoms moved by up to 0.02 Å, which gained 0.03 eV, and the defect's structures were given the same moves beforehand. The valence-band top and the gap of 3.37 eV are DD-RSH-CAM's by our DFT code for the crystal's own cell, whose atoms were relaxed likewise, but on a k-mesh and with its symmetry kept. That widened the gap by 0.01 eV. DD-RSH-CAM's share of exact exchange falls from 100% at short range to 17% at long range, which is the inverse of the crystal's electronic permittivity, and is half way between at 0.4 Å.", "At each structure's end our DFT code searched for a lower electronic state, with the net spin free. The atoms were held in that search, so it can miss a state that is lower only once they have moved. For the states that count it found none more than 0.03 eV lower.", "With r²SCAN, VASP also relaxed the states that are stable or nearly so in a larger supercell, of 96 atoms whose images lie 14.1 Å apart, and corrected them likewise. That changed their energies by −0.03 eV at +1. DD-RSH-CAM wasn't run in that cell, and its energies at those charges are given the same changes. Any other charge takes the change of the nearest one that was repeated.", "As the Fermi level rises through the gap, the defect's charge goes from +1 to 0. (+1/0) is shallow: no deeper state of its electron was found, and a hydrogen-like model with a calculated band mass of 0.16 free-electron masses binds it by roughly 0.028 eV. No negative state was found to be stable in the gap (though the crossing (+1/−1) lies only 0.13 eV inside the conduction band).", "Counting from the valence-band top, the study from r²SCAN's energies, in HSE06's gap of 2.6 eV, has (+1/0) shallow, about 0.028 eV from the conduction-band bottom by a hydrogen-like model.", "At a charge of +1, it has 4 Se at 2.84 Å, where Mg had 4 Se at 2.53 Å.", "At a charge of −1 it can rearrange, but the best such structure that was found misses being stable by 0.29 eV where it comes nearest: it has 4 Se at 2.79 to 2.91 Å and 2 Zn at 3.12 to 3.30 Å, where Mg had 4 Se at 2.53 Å, and lies 0.3 Å off the site, and one Zn atom has moved 1.1 Å towards the defect's site.", "The defect's own relaxation in DD-RSH-CAM gained 0.01 eV at +1, 0.02 eV at 0, 0.04 eV at −1, 0.06 eV at −2 and 0.08 eV at −3.", "At a charge of −3 at least one starting structure didn't settle, or moved atoms too far out for this cell, and is left out. Where La has a partly filled d or f shell, its levels are less sure, since its starting structures and spins come from semilocal functionals, and a hybrid too can misplace such a shell.", "A shallow level's depth isn't the hybrid's own, since the model takes the mass and permittivity that the study in r²SCAN used."]}, "run_times": ["HSE06 single point, with a search for lower states, in our DFT code (48 atoms): 113 s on 8 vCPUs (AMD EPYC).", "HSE06 relaxation, with a search for lower states, in our DFT code, 6 runs (48 atoms): 54 to 410 s each on 8 vCPUs (AMD EPYC, Intel Xeon).", "HSE06 band edges of the host in our DFT code (8 atoms): 8 s on 16 vCPUs (AMD EPYC).", "HSE06 relaxation of the host's own cell in our DFT code (8 atoms): 14 s on 8 vCPUs (AMD EPYC).", "HSE06 band edges of the host in our DFT code (8 atoms): 13 s on 8 vCPUs (AMD EPYC).", "DD-RSH-CAM single point, with a search for lower states, in our DFT code (48 atoms): 151 s on 8 vCPUs (AMD EPYC).", "DD-RSH-CAM relaxation, with a search for lower states, in our DFT code, 6 runs (48 atoms): 108 to 758 s each on 8 vCPUs (AMD EPYC, Intel Xeon).", "DD-RSH-CAM band edges of the host in our DFT code (8 atoms): 13 s on 16 vCPUs (AMD EPYC).", "DD-RSH-CAM relaxation of the host's own cell in our DFT code (8 atoms): 32 s on 8 vCPUs (Intel Xeon).", "DD-RSH-CAM band edges of the host in our DFT code (8 atoms): 18 s on 8 vCPUs (Intel Xeon).", "HSE06 single point of a reference in our DFT code, 2 runs (2 to 4 atoms): 17 to 62 s each on 8 vCPUs (AMD EPYC).", "r²SCAN single point, with a search for lower states, in our DFT code, 2 runs (48 atoms): 40 to 87 s each on 8 vCPUs (AMD EPYC, Intel Xeon).", "r²SCAN single point of a reference in our DFT code, 2 runs (2 to 4 atoms): 3 to 6 s each on 8 vCPUs (AMD EPYC)."]}